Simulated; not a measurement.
{"material": "amorphous SiO₂/largely crystalline HfO₂ with an oxide layer of Ta, at 3.6×10¹⁴ cations/cm²", "family": "thinner and thicker dipole layers between amorphous silica and largely crystalline hafnia", "design": {"dopant": "Ta", "codopant": null, "share": 50, "cations": 4}, "added_cations_1e14_per_cm2": {"Ta": 3.63}, "method": "Learned potentials made this structure. NEP89 quenched the two films, and PET-MAD relaxed them, and then, with every mass set to 25 u, melted the middle of the stack at 5000 K, held it at 3200 K for 4.5 ps, cooled it to 1400 K in 9 ps and then to 100 K, and relaxed it. r²SCAN at 500 eV (PAW, Γ point, dipole correction) then relaxed it for up to 12 steps, towards 0.12 eV/Å. Atoms tagged 0 stayed where the potentials put them, and those tagged 2 moved as one body. The undoped stacks' and crystalline oxides' values were calculated beforehand in the DFT code, with the same PAW files. A threshold shift is the vacuum step of a blank, which is the same stack with a layer of HfO₂, less this stack's. The blank's layer has as many cations as this one. What HSE06 adds to the blank is taken from a blank with eight. No cell was tested for whether bonds still join the silica to the hafnia.", "check_against_measurements": "At this dose the method failed its check. With La, Al and Y, mean shifts from the blank were 0.165 V off, where predicting no shift gives 0.166, though the three came out in the measured order. From the stack with no layer, which wasn't the check's zero, they were 0.05 V off. The measured values were interpolated or scaled from other doses, and the other elements and quantities are unchecked at this one. Measured with Ta alone, in other stacks: about +0.1 V from a cap of unknown dose (Sato et al., VLSI Symposium 2008).", "limits": "There is no silicon channel, gate metal or fixed charge, and the layer was put at the interface by hand. The potentials have no explicit long-range electrostatics. PET-MAD's energies favour large dipoles more than r²SCAN's do, so it probably exaggerates differences between layers. The slab's free faces can set its gap. The melt's height is fixed by an assumed volume for each oxide, which the added thickness mostly repeats.", "note": "This is one small glass. Its step scatters from glass to glass by 0.6 to 1.2 V, depending on the layer, so only the mean of many is a prediction. A state's shares are as the DFT code divides it among the atoms, and another division would give other shares.", "zero_of_the_shifts": "The blank only adds HfO₂ to HfO₂, which should shift nothing, yet its vacuum step lies 0.21 ± 0.05 V from that of the stack with no layer, for an unknown cause. So the zero of these shifts is unsure by about that much, and those from the blank were mostly more negative than the measured ones.", "threshold_shift_of_all_cells_V": {"mean": -0.264, "standard_error": 0.068, "cells": 128, "mean_from_the_stack_with_no_layer": -0.051}, "r2SCAN": {"vacuum_step_hafnia_less_silica_eV": -2.709, "slab_gap_eV": 3.437, "highest_filled_state_shares": {"O": 0.96, "Si": 0.03, "Hf": 0.01, "Ta": 0.0}, "lowest_empty_state_shares": {"O": 0.34, "Si": 0.0, "Hf": 0.16, "Ta": 0.49}, "threshold_shift_V": 1.487, "largest_force_left_eV_per_angstrom": 0.112, "dopants": {"Ta": {"effective_coordination_number": 5.19, "oxygen_bond_angstrom": 1.944, "share_of_its_oxygens_on_Si": 0.14, "share_of_its_oxygens_on_Hf": 0.86}}, "Si_O_Si_bridges": 43, "oxygens_on_one_Si": 10, "O_O_bonds": 0}, "structure_from_the_learned_potentials": {"cell_angstrom": [10.5, 10.5, 28.0], "elements": "O O Si O Si O Si O O O O Si O Si O O Si O O O O O O Si O O O O Si O O O Si Si Si O O Si O O Si O Si O O Si Si O O Si O Si Si O Si Si O O O O O O O O O O O Si O O Si Si Hf O O Hf O Hf Hf O O O O O O Hf O Hf O O O O O Hf Hf O Hf Hf O O Hf Hf O O Hf Hf Hf O O Hf O Hf O O O O O O Hf Hf O O O Hf O Hf O O O O O O O O O O O O Hf O O O Hf Hf O Ta Ta O O O O O O O O Ta Ta O", "tags": "11100011000100101010111111001111011110100100110001010000101110011011010122222211221222221121222212211121121121211122221212121121112111112112112111111111111111", "positions_angstrom": [[6.803, 3.224, 10.421], [3.973, 2.526, 9.726], [0.38, 6.242, 10.826], [10.055, 2.446, 8.88], [4.059, 4.326, 5.93], [10.076, 6.903, 7.722], [0.024, 8.439, 15.15], [8.716, 2.433, 12.139], [9.13, 8.247, 5.844], [6.52, 6.773, 7.685], [8.006, 0.011, 5.776], [4.69, 9.446, 10.282], [5.602, 4.932, 5.864], [1.937, 6.441, 5.622], [1.15, 7.173, 9.696], [5.473, 0.71, 6.513], [7.999, 7.004, 10.916], [7.048, 4.171, 7.917], [7.219, 7.844, 12.074], [9.766, 10.467, 7.628], [9.2, 0.588, 10.221], [5.376, 8.151, 9.575], [5.361, 0.323, 9.622], [3.876, 0.986, 9.273], [7.221, 5.728, 10.272], [9.52, 6.9, 11.384], [3.003, 5.303, 5.084], [2.064, 6.485, 7.248], [9.799, 1.441, 11.5], [0.94, 4.786, 14.529], [10.385, 4.793, 10.26], [0.409, 10.066, 15.035], [3.913, 1.186, 6.357], [6.044, 8.764, 12.842], [6.473, 4.462, 9.487], [4.785, 9.061, 11.855], [1.282, 6.145, 12.171], [9.46, 9.825, 6.138], [1.203, 7.439, 14.601], [7.665, 1.368, 7.97], [1.809, 9.397, 5.88], [8.1, 7.991, 9.632], [6.841, 5.403, 6.862], [6.835, 9.361, 7.889], [6.567, 10.231, 13.254], [0.535, 3.362, 9.83], [6.793, 7.977, 8.744], [0.389, 10.054, 5.354], [3.007, 0.001, 5.647], [1.614, 3.347, 14.968], [3.948, 2.685, 5.638], [3.577, 3.941, 8.958], [1.074, 7.456, 8.083], [0.328, 6.162, 5.317], [9.141, 1.09, 8.644], [9.542, 6.713, 6.195], [2.964, 3.046, 14.12], [3.537, 4.511, 7.411], [4.865, 4.828, 9.457], [9.963, 3.753, 17.285], [0.633, 2.339, 11.092], [3.166, 1.264, 7.802], [1.465, 8.93, 7.443], [1.978, 3.915, 9.301], [0.642, 2.098, 14.808], [2.218, 7.992, 5.118], [10.314, 0.493, 12.722], [1.618, 6.093, 13.755], [8.254, 5.712, 6.082], [3.182, 10.116, 9.957], [6.946, 0.243, 7.019], [10.181, 0.888, 14.289], [9.853, 8.768, 22.478], [2.85, 2.271, 20.91], [8.099, 4.675, 22.905], [8.102, 0.861, 21.39], [9.848, 2.273, 20.907], [4.601, 0.861, 21.393], [4.803, 5.411, 17.356], [6.21, 9.906, 18.066], [2.85, 7.519, 20.893], [1.102, 9.913, 22.91], [8.151, 6.437, 19.132], [8.105, 9.917, 22.911], [9.852, 4.992, 21.09], [6.352, 8.77, 22.482], [6.35, 10.246, 21.101], [1.103, 6.106, 21.373], [4.397, 8.902, 19.069], [5.109, 4.913, 15.457], [4.598, 9.916, 22.916], [10.147, 6.185, 17.327], [9.857, 7.519, 20.89], [2.852, 3.524, 22.491], [6.351, 3.528, 22.486], [8.099, 2.231, 22.862], [2.848, 2.419, 18.791], [9.85, 3.525, 22.489], [9.853, 10.246, 21.094], [8.082, 1.13, 19.292], [6.3, 8.011, 18.845], [7.632, 6.768, 14.261], [4.603, 2.229, 22.866], [6.472, 4.343, 17.68], [9.943, 7.674, 18.729], [1.102, 0.86, 21.389], [9.825, 2.356, 18.814], [1.139, 6.316, 19.26], [1.101, 7.47, 22.849], [8.353, 5.046, 17.596], [1.102, 4.669, 22.906], [1.115, 10.24, 17.507], [1.207, 3.703, 19.082], [8.687, 1.293, 14.691], [6.352, 4.992, 21.085], [8.104, 7.477, 22.844], [6.347, 2.272, 20.906], [2.853, 4.989, 21.092], [2.849, 7.635, 18.775], [8.102, 6.11, 21.371], [1.078, 1.101, 19.218], [4.603, 4.673, 22.907], [6.984, 1.669, 17.046], [2.851, 8.768, 22.481], [9.835, 0.804, 17.394], [7.136, 3.593, 12.353], [1.097, 2.226, 22.863], [4.552, 6.386, 19.276], [1.099, 8.905, 19.029], [4.589, 1.17, 19.1], [6.353, 7.522, 20.892], [4.328, 3.662, 18.499], [7.65, 9.797, 15.864], [8.338, 8.914, 18.627], [5.276, 4.612, 12.325], [7.886, 5.284, 13.014], [4.605, 7.476, 22.844], [5.006, 0.245, 15.879], [6.418, 2.645, 18.757], [2.851, 10.244, 21.097], [6.037, 2.682, 13.898], [2.035, 3.608, 16.561], [4.602, 6.108, 21.372], [6.706, 0.93, 14.782], [2.756, 1.032, 17.3], [1.094, 4.97, 17.664], [4.403, 4.294, 13.878], [9.19, 7.984, 14.422], [3.198, 5.782, 13.814], [7.896, 5.737, 15.855], [5.873, 7.091, 17.214], [10.457, 8.574, 16.816], [2.862, 9.037, 17.14], [5.89, 7.788, 14.116], [8.225, 3.582, 19.143], [4.337, 10.303, 17.525], [8.003, 0.003, 17.472], [2.734, 6.061, 17.326]]}, "structure_after_r2SCAN": {"cell_angstrom": [10.5, 10.5, 28.0], "elements": "O O Si O Si O Si O O O O Si O Si O O Si O O O O O O Si O O O O Si O O O Si Si Si O O Si O O Si O Si O O Si Si O O Si O Si Si O Si Si O O O O O O O O O O O Si O O Si Si Hf O O Hf O Hf Hf O O O O O O Hf O Hf O O O O O Hf Hf O Hf Hf O O Hf Hf O O Hf Hf Hf O O Hf O Hf O O O O O O Hf Hf O O O Hf O Hf O O O O O O O O O O O O Hf O O O Hf Hf O Ta Ta O O O O O O O O Ta Ta O", "tags": "11100011000100101010111111001111011110100100110001010000101110011011010122222211221222221121222212211121121121211122221212121121112111112112112111111111111111", "positions_angstrom": [[6.9, 3.151, 10.374], [3.993, 2.492, 9.719], [0.395, 6.181, 10.788], [10.055, 2.446, 8.88], [4.059, 4.326, 5.93], [10.076, 6.903, 7.722], [0.054, 8.021, 15.099], [8.76, 2.224, 12.219], [9.13, 8.247, 5.844], [6.52, 6.773, 7.685], [8.006, 0.011, 5.776], [4.695, 9.415, 10.3], [5.602, 4.932, 5.864], [1.937, 6.441, 5.622], [1.152, 7.148, 9.692], [5.473, 0.71, 6.513], [8.025, 6.94, 10.9], [7.048, 4.171, 7.917], [7.218, 7.656, 12.113], [9.766, 10.467, 7.628], [9.219, 0.533, 10.194], [5.372, 8.135, 9.566], [5.369, 0.304, 9.663], [3.885, 0.951, 9.271], [7.249, 5.673, 10.259], [9.542, 6.823, 11.384], [3.003, 5.303, 5.084], [2.064, 6.485, 7.248], [9.857, 1.312, 11.487], [0.91, 4.336, 14.202], [10.375, 4.744, 10.226], [0.443, 9.631, 14.91], [3.913, 1.186, 6.357], [6.035, 8.562, 12.851], [6.505, 4.412, 9.484], [4.804, 8.977, 11.862], [1.35, 5.992, 12.085], [9.46, 9.825, 6.138], [1.223, 6.995, 14.597], [7.665, 1.368, 7.97], [1.809, 9.397, 5.88], [8.085, 7.982, 9.663], [6.841, 5.403, 6.862], [6.835, 9.361, 7.889], [6.624, 10.001, 13.279], [0.552, 3.32, 9.834], [6.793, 7.977, 8.744], [0.389, 10.054, 5.354], [3.007, 0.001, 5.647], [1.647, 2.979, 14.754], [3.948, 2.685, 5.638], [3.596, 3.915, 8.955], [1.074, 7.456, 8.083], [0.328, 6.162, 5.317], [9.141, 1.09, 8.644], [9.542, 6.713, 6.195], [3.017, 2.644, 13.948], [3.537, 4.511, 7.411], [4.896, 4.774, 9.471], [10.082, 3.27, 17.285], [0.642, 2.283, 11.096], [3.166, 1.264, 7.802], [1.465, 8.93, 7.443], [2.002, 3.882, 9.329], [0.742, 1.673, 14.766], [2.218, 7.992, 5.118], [10.398, 0.264, 12.616], [1.64, 5.721, 13.646], [8.254, 5.712, 6.082], [3.19, 10.083, 9.957], [6.946, 0.243, 7.019], [10.27, 0.495, 14.212], [10.002, 8.246, 22.465], [2.998, 1.749, 20.896], [8.247, 4.153, 22.892], [8.251, 0.338, 21.377], [9.996, 1.751, 20.894], [4.749, 0.338, 21.38], [4.948, 4.93, 17.327], [6.341, 9.403, 18.032], [2.999, 6.996, 20.88], [1.25, 9.39, 22.897], [8.309, 5.918, 19.105], [8.253, 9.395, 22.898], [10.0, 4.469, 21.077], [6.501, 8.247, 22.469], [6.499, 9.723, 21.088], [1.252, 5.584, 21.36], [4.531, 8.416, 19.069], [5.179, 4.602, 15.404], [4.747, 9.394, 22.903], [10.31, 5.709, 17.279], [10.005, 6.997, 20.877], [3.001, 3.002, 22.478], [6.5, 3.005, 22.473], [8.248, 1.709, 22.849], [3.013, 1.896, 18.826], [9.998, 3.003, 22.476], [10.002, 9.723, 21.081], [8.223, 0.626, 19.28], [6.423, 7.515, 18.838], [7.559, 6.484, 14.315], [4.752, 1.707, 22.853], [6.607, 3.827, 17.599], [10.073, 7.169, 18.692], [1.25, 0.338, 21.376], [9.945, 1.868, 18.798], [1.262, 5.808, 19.256], [1.25, 6.948, 22.836], [8.475, 4.569, 17.527], [1.25, 4.147, 22.893], [1.25, 9.762, 17.504], [1.385, 3.172, 19.006], [8.795, 0.904, 14.681], [6.5, 4.47, 21.072], [8.253, 6.954, 22.831], [6.495, 1.749, 20.893], [3.002, 4.467, 21.079], [2.989, 7.15, 18.763], [8.251, 5.587, 21.358], [1.222, 0.583, 19.22], [4.752, 4.151, 22.894], [7.146, 1.199, 17.046], [3.0, 8.245, 22.468], [9.971, 0.32, 17.392], [7.161, 3.348, 12.328], [1.246, 1.704, 22.85], [4.731, 5.894, 19.269], [1.227, 8.392, 18.994], [4.739, 0.656, 19.098], [6.502, 7.0, 20.879], [4.461, 3.156, 18.464], [7.754, 9.378, 15.811], [8.462, 8.401, 18.594], [5.243, 4.241, 12.261], [7.816, 5.04, 13.052], [4.754, 6.953, 22.831], [5.134, -0.144, 15.886], [6.565, 2.161, 18.738], [3.0, 9.721, 21.084], [6.101, 2.399, 13.926], [2.097, 3.336, 16.316], [4.751, 5.586, 21.358], [6.819, 0.655, 14.803], [2.88, 0.579, 17.295], [1.236, 4.482, 17.621], [4.451, 3.907, 13.838], [9.199, 7.583, 14.408], [3.208, 5.374, 13.792], [8.01, 5.406, 15.87], [6.002, 6.629, 17.194], [10.537, 8.151, 16.774], [2.999, 8.566, 17.13], [5.831, 7.57, 14.109], [8.346, 3.094, 19.13], [4.477, 9.826, 17.498], [8.139, -0.509, 17.436], [2.894, 5.591, 17.365]]}, "run_times": ["melt and quench of 2 cells with the learned potential PET-MAD, 64 runs (158 atoms): 1,997 to 5,531 s each on 4 vCPUs (AMD EPYC, Intel Xeon).", "r²SCAN relaxation, 128 runs (158 atoms): 118 to 1,079 s each on 16 vCPUs (AMD EPYC, Intel Xeon).", "HSE06 single point, 4 runs (158 atoms): 459 to 984 s each on 16 vCPUs (AMD EPYC, Intel Xeon)."]}